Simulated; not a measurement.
{"formula": "K2CAsPO7", "space_group": "P2_1/m", "property": "band gap", "method": {"name": "HSE06, without phonons or spin–orbit coupling, but for the values that name the coupling", "program": "dft", "known_error": "In our tests on crystals other than halides to which it gave 4 to 6 eV, HSE06 missed 14 measured band gaps by 0.4 eV on average, nearly always too narrow, and 28 edges of absorption by as much, either way."}, "notes": ["HSE06's band edges were sought on its k-mesh, at points where the ground state's bands lie at or near their edges, and where its own levels pointed to a narrower gap. So a place that symmetry doesn't fix is usually taken from those bands, and is only rough.", "Coordinates of k are in the reciprocal axes of the conventional cell."], "caution": "The crystal's structure or ground state is in some doubt; see the notes after the results.", "values": {"band_gap_eV": 5.79, "gap_type": "indirect, but nearly direct", "valence_top_at": "zone-boundary point k = (0.5, 0.5, −0.5)", "conduction_bottom_at": "near k = (0, 0.44, 0.44)", "least_direct_gap_eV": 5.81, "least_direct_gap_at": "zone-boundary point k = (0.5, 0.5, 0)", "band_gap_with_spin_orbit_eV": 5.77}, "structure": {"cell": {"a": 6.183, "b": 6.698, "c": 9.809, "beta": 96.39}, "sites": [["K", "4f", 0.2191, 0.0081, 0.2708], ["C", "2e", 0.2464, 0.25, 0.6053], ["As", "2e", 0.3591, 0.25, 0.8709], ["P", "2e", 0.7174, 0.25, 0.096], ["O", "2e", 0.0721, 0.25, 0.661], ["O", "2e", 0.2721, 0.25, 0.4823], ["O", "2e", 0.4337, 0.25, 0.6964], ["O", "2e", 0.65, 0.25, 0.9311], ["O", "2e", 0.9601, 0.25, 0.1182], ["O", "4f", 0.3943, 0.565, 0.8489]], "relaxed_in": "r²SCAN", "starting_structure": "a calculated one from the Materials Project"}, "ground_state": {"method": "r²SCAN", "program": "dft", "energy_above_hull_meV_per_atom": 34, "band_gap_eV": 4.82, "magnetic_order": "none"}, "notes_on_the_results": {"notes": ["The gap with spin–orbit coupling is HSE06's, less the 0.02 eV that the coupling takes from the gap in r²SCAN on this structure.", "The remaining notes are on the crystal's structure and ground state.", "The crystal's relaxation moved far from the starting structure."]}, "run_times": {"this_property": ["HSE06 single point with band energies (24 atoms, 12 k-points, bands at 8 k-points): 32 s on 16 vCPUs (Intel Xeon).", "r²SCAN+SOC single point with band energies (24 atoms, 24 k-points, with a search for the band edges over many further k-points): 23 s on 16 vCPUs (Intel Xeon).", "Together these used 15 vCPU-minutes.", "Of these, the runs added for a study of the band edges with spin–orbit coupling (methods run: r²SCAN+SOC) used 6.1 vCPU-minutes.", "A calculation may also rest on runs that weren't added for it."]}}